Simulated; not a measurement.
{"formula": "Ag2NiAlF7", "space_group": "Imma", "property": "refractive index and optical absorption", "method": {"name": "r²SCAN+U by independent particles, moved to HSE06's gap, without excitons, local fields, phonons or spin–orbit coupling", "program": "dft", "known_error": "We have no test on magnets, and in our tests on 54 other crystals with direct gaps over 1.2 eV, it missed the refractive index measured below the gap by 3% on average."}, "notes": ["In a magnet one shift for all transitions is crude, and those within an ion's own shell, which colour many such crystals, are missing.", "The onsets share the error of HSE06's gap. In our tests on 44 magnetic insulators of 3d metals, HSE06 missed the measured gap, mostly an edge of absorption, by 0.7 eV on average, and was usually too wide.", "The remaining notes are on the crystal's structure and ground state.", "In our tests on five chlorides and bromides, the gap in r²SCAN with a U was up to 1.5 eV too narrow. We have tested no fluoride, whose gap may be several eV too narrow.", "r²SCAN+U can choose the wrong magnetic order, or give one to a crystal that really has none."], "structure": {"cell": {"a": 7.191, "b": 10.039, "c": 7.599}, "sites": [["Ag", "4a", 0, 0, 0], ["Ag", "4c", 0.25, 0.25, 0.25], ["Ni", "4d", 0.25, 0.25, 0.75], ["Al", "4b", 0, 0, 0.5], ["F", "4e", 0, 0.25, 0.8633], ["F", "8h", 0, 0.0877, 0.2902], ["F", "16j", 0.1807, 0.111, 0.5733]], "relaxed_in": "r²SCAN+U (U = 2.4 eV on Ni)", "starting_structure": "a calculated one from the Materials Project"}, "values": {"refractive_index_at_long_wavelengths": 1.56, "electronic_permittivity": 2.43, "refractive_index_at_589_nm": 1.57, "birefringence_at_long_wavelengths": 0.003, "birefringence_at_589_nm": 0.003, "abbe_number": 65, "onset_of_direct_absorption_at_1_per_μm_eV": 5.0, "onset_above_band_gap_eV": 1.06, "onset_of_direct_absorption_at_10_per_μm_eV": 7.19, "direct_absorption_at_589_nm_per_μm": 0, "efficiency_of_an_ideal_solar_cell_0.5_μm_thick_by_direct_absorption_percent": 0.0}, "ground_state": {"method": "r²SCAN+U", "program": "dft", "energy_above_hull_meV_per_atom": 1, "magnetic_order": "antiferromagnetic"}, "notes_on_the_results": {"notes": ["Every transition is moved up by 1.57 eV, which makes the least direct gap 3.97 eV, as in HSE06. The band gap in HSE06 is 3.94 eV, and without phonons nothing is absorbed between the two.", "The transition across r²SCAN+U's least direct gap, at Γ, is forbidden or nearly so: its Kane energy 2|p|²/m is under 0.01 eV. The first transition at that point whose mean Kane energy is 1 eV or more lies 3.00 eV higher.", "Direct absorption that is under 1 per μm, but can still matter in a thick piece, begins at the least direct gap of 3.97 eV.", "Some polarisation reaches 1 per μm at 4.94 eV, and at 5.05 eV all of them do, a spread of 0.11 eV. By axis, it is first reached at 5.05 eV along a, 4.94 eV along b and 5.04 eV along c.", "Up to 11 eV, the mean ε₂, smoothed, has a peak of 1.5 at 9.4 eV."]}, "run_times": {"this_property": ["HSE06 single point with band energies (22 atoms, 3×3×3 k-mesh, bands at 4 k-points, spin-polarised): 55 s on 16 vCPUs (AMD EPYC).", "r²SCAN+U single point with independent-particle optics, 2 runs (22 atoms, 144 k-points, spin-polarised): 55 s (1 k-point for the optics, 41 empty bands) and 17 min (72 empty bands) on 16 vCPUs (AMD EPYC).", "Together these used 5.1 vCPU-hours."]}}